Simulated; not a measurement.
{"material": "amorphous Ga₀.₅Si₀.₅O₁.₅N₀.₁₇ on GaN", "family": "amorphous insulators on GaN and silicon carbide", "design": {"channel": "GaN", "host": "Si", "guest": "Ga", "share": 0.5, "nitrogen": 0.1}, "what": "one periodic stack of amorphous Ga₀.₅Si₀.₅O₁.₅N₀.₁₇ and GaN(0001), with two interfaces", "formula": "Ga144H18N128O81Si24", "method": "Quenched from the melt with the learned potential PET-MAD, and partly relaxed in r²SCAN with the channel's inner planes held. The barriers use this stack's line-up, HSE06 edges for the channel, and dielectric-dependent PBE0 edges for the vibrating glass. The channel is two mirrored halves, whose backs are capped with hydrogen and face each other across a gap.", "check_against_measurements": {"summary": "Barriers for holes were compared with 18 photoemission values from three groups, mostly of simple oxides on GaN. A change of insulator within one group's values was 0.63 eV off, against 1.03 eV for predicting no change, but among the metal oxides alone it was hardly better than predicting no change. Barriers for electrons failed the same check (1.6 eV off, no better than no change), and oxynitrides, the interface's own dipole and the other properties are unchecked.", "properties": {"barrier for holes": {"bar": "missed, with an error in a change of 0.63 eV, where 0.5 was allowed and predicting no change gives 1.03", "least_change_taken_as_resolved": "0.65 eV"}}, "failed": {"barrier for electrons": "an error in a change of 1.63 eV, against a bar of 0.50 and 1.60 for predicting no change"}}, "known_limit": "Against 12 measured cases on GaN and SiC, ten of this method's conduction edges were within about 0.8 eV, as often high as low. MgO's was about 3 eV too low, and that of an oxide of Al and Ti 1.5 eV too high. So a change in the barrier for electrons between insulators was no better than predicting none.", "caveats": ["By our own rule, a cell is partly crystallised if its cations' strongest Bragg peak is over half a perfect crystal's. Glassy ones have 0.15 to 0.4 of it, and some lie between.", "The hybrid's gaps of these glasses can miss those of real films by about 2 eV either way. Silica's is 9.9 eV against a measured 8.9 (Afanas'ev and Stesmans, 2000), and MgO's barriers on GaN are 2.3 eV for holes and 0.1 for electrons, against a measured 1.2 and 2.8 (Supardan and colleagues, 2019)."], "against_photoemission": "This very pair wasn't compared. In the check's Ga₂O₃ on GaN, the insulator's conduction edge over the channel's valence edge is 0.38 eV below one group's measured value, and the barrier for holes is within 0.1 eV of one group's measured value. In the check's SiO₂ on GaN, the barrier for holes is within 0.1 eV of the median of 2 series of measurements (whose values span 1.2 eV). Nitrogen moves the valence edge, and this design may miss by another amount.", "quench_ps": 14.1, "partly_crystallised": false, "strongest_bragg_peak_of_the_cations": 0.172, "barriers_ev": {"electrons": 2.249, "holes": 0.955}, "r2scan_gap_at_one_k_point_ev": 1.314, "largest_force_left_ev_angstrom": 0.109, "structure_from_learned_potential": {"lattice_angstrom": [[9.567, 5.524, 0.0], [-9.567, 5.524, 0.0], [0.0, 0.0, 47.981]], "sites_fractional": [["Ga", 0.0027, 0.5038, 0.5817], ["Ga", 0.1712, 0.8352, 0.5836], ["Ga", 0.0207, 0.0081, 0.5828], ["Ga", 0.1677, 0.338, 0.5831], ["Ga", 0.3334, 0.6672, 0.5844], ["Ga", 0.3355, 0.1666, 0.5896], ["Ga", 0.4849, 0.4871, 0.5866], ["Ga", 0.6746, 0.8352, 0.5864], ["Ga", 0.5023, 0.0014, 0.5812], ["Ga", 0.6706, 0.3342, 0.5856], ["Ga", 0.8346, 0.6656, 0.5843], ["Ga", 0.8321, 0.1655, 0.5832], ["N", 0.1693, 0.6685, 0.5695], ["N", 0.3353, 0.0044, 0.5715], ["N", 0.1778, 0.1793, 0.5701], ["N", 0.3333, 0.5033, 0.5705], ["N", 0.5062, 0.8322, 0.572], ["N", 0.5012, 0.3314, 0.5728], ["N", 0.6609, 0.6609, 0.5747], ["N", 0.8429, 0.0006, 0.5726], ["N", 0.6691, 0.1689, 0.5702], ["N", 0.8339, 0.5003, 0.5701], ["N", 0.0013, 0.8321, 0.5711], ["N", 0.9985, 0.3333, 0.5708], ["Ga", 0.1673, 0.6671, 0.5297], ["Ga", 0.333, 0.0018, 0.5308], ["Ga", 0.1695, 0.169, 0.5303], ["Ga", 0.3337, 0.5005, 0.5303], ["Ga", 0.5007, 0.8323, 0.5308], ["Ga", 0.4994, 0.3322, 0.5318], ["Ga", 0.665, 0.6651, 0.5318], ["Ga", 0.8346, 0.9998, 0.5309], ["Ga", 0.6672, 0.1681, 0.53], ["Ga", 0.8327, 0.4994, 0.5301], ["Ga", 0.0001, 0.8326, 0.5304], ["Ga", 0.0001, 0.3333, 0.5301], ["N", 0.0, 0.5, 0.5173], ["N", 0.1667, 0.8333, 0.5173], ["N", 0.0, 0.0, 0.5173], ["N", 0.1667, 0.3333, 0.5173], ["N", 0.3333, 0.6667, 0.5173], ["N", 0.3333, 0.1667, 0.5173], ["N", 0.5, 0.5, 0.5173], ["N", 0.6667, 0.8333, 0.5173], ["N", 0.5, 0.0, 0.5173], ["N", 0.6667, 0.3333, 0.5173], ["N", 0.8333, 0.6667, 0.5173], ["N", 0.8333, 0.1667, 0.5173], ["Ga", 0.0, 0.5, 0.4765], ["Ga", 0.1667, 0.8333, 0.4765], ["Ga", 0.0, 0.0, 0.4765], ["Ga", 0.1667, 0.3333, 0.4765], ["Ga", 0.3333, 0.6667, 0.4765], ["Ga", 0.3333, 0.1667, 0.4765], ["Ga", 0.5, 0.5, 0.4765], ["Ga", 0.6667, 0.8333, 0.4765], ["Ga", 0.5, 0.0, 0.4765], ["Ga", 0.6667, 0.3333, 0.4765], ["Ga", 0.8333, 0.6667, 0.4765], ["Ga", 0.8333, 0.1667, 0.4765], ["N", 0.1667, 0.6667, 0.4632], ["N", 0.3333, 1.0, 0.4632], ["N", 0.1667, 0.1667, 0.4632], ["N", 0.3333, 0.5, 0.4632], ["N", 0.5, 0.8333, 0.4632], ["N", 0.5, 0.3333, 0.4632], ["N", 0.6667, 0.6667, 0.4632], ["N", 0.8333, 1.0, 0.4632], ["N", 0.6667, 0.1667, 0.4632], ["N", 0.8333, 0.5, 0.4632], ["N", 0.0, 0.8333, 0.4632], ["N", 1.0, 0.3333, 0.4632], ["Ga", 0.1667, 0.6667, 0.4224], ["Ga", 0.3333, 1.0, 0.4224], ["Ga", 0.1667, 0.1667, 0.4224], ["Ga", 0.3333, 0.5, 0.4224], ["Ga", 0.5, 0.8333, 0.4224], ["Ga", 0.5, 0.3333, 0.4224], ["Ga", 0.6667, 0.6667, 0.4224], ["Ga", 0.8333, 1.0, 0.4224], ["Ga", 0.6667, 0.1667, 0.4224], ["Ga", 0.8333, 0.5, 0.4224], ["Ga", 0.0, 0.8333, 0.4224], ["Ga", 1.0, 0.3333, 0.4224], ["N", 0.0, 0.5, 0.409], ["N", 0.1667, 0.8333, 0.409], ["N", 0.0, 0.0, 0.409], ["N", 0.1667, 0.3333, 0.409], ["N", 0.3333, 0.6667, 0.409], ["N", 0.3333, 0.1667, 0.409], ["N", 0.5, 0.5, 0.409], ["N", 0.6667, 0.8333, 0.409], ["N", 0.5, 0.0, 0.409], ["N", 0.6667, 0.3333, 0.409], ["N", 0.8333, 0.6667, 0.409], ["N", 0.8333, 0.1667, 0.409], ["Ga", 0.0, 0.5, 0.3682], ["Ga", 0.1667, 0.8333, 0.3682], ["Ga", 0.0, 0.0, 0.3682], ["Ga", 0.1667, 0.3333, 0.3682], ["Ga", 0.3333, 0.6667, 0.3682], ["Ga", 0.3333, 0.1667, 0.3682], ["Ga", 0.5, 0.5, 0.3682], ["Ga", 0.6667, 0.8333, 0.3682], ["Ga", 0.5, 0.0, 0.3682], ["Ga", 0.6667, 0.3333, 0.3682], ["Ga", 0.8333, 0.6667, 0.3682], ["Ga", 0.8333, 0.1667, 0.3682], ["N", 0.1667, 0.6667, 0.3549], ["N", 0.3333, 1.0, 0.3549], ["N", 0.1667, 0.1667, 0.3549], ["N", 0.3333, 0.5, 0.3549], ["N", 0.5, 0.8333, 0.3549], ["N", 0.5, 0.3333, 0.3549], ["N", 0.6667, 0.6667, 0.3549], ["N", 0.8333, 1.0, 0.3549], ["N", 0.6667, 0.1667, 0.3549], ["N", 0.8333, 0.5, 0.3549], ["N", 0.0, 0.8333, 0.3549], ["N", 1.0, 0.3333, 0.3549], ["H", 0.3333, 1.0, 0.3337], ["H", 0.1667, 0.1667, 0.3337], ["H", 0.3333, 0.5, 0.3337], ["H", 0.5, 0.8333, 0.3337], ["H", 0.6667, 0.6667, 0.3337], ["H", 0.6667, 0.1667, 0.3337], ["H", 0.8333, 0.5, 0.3337], ["H", 0.0, 0.8333, 0.3337], ["H", 1.0, 0.3333, 0.3337], ["Ga", 0.0059, 0.5021, 0.0], ["Ga", 0.1702, 0.8387, 0.0003], ["Ga", 0.9982, 0.0034, 0.0001], ["Ga", 0.1669, 0.3297, 0.9995], ["Ga", 0.3358, 0.6683, 0.0023], ["Ga", 0.3322, 0.1661, 0.0005], ["Ga", 0.4997, 0.5008, 0.002], ["Ga", 0.6633, 0.8326, 0.0021], ["Ga", 0.5017, 0.0061, 1.0], ["Ga", 0.6667, 0.3353, 0.0018], ["Ga", 0.8334, 0.6675, 0.9989], ["Ga", 0.8307, 0.1758, 0.9984], ["N", 0.1695, 0.6707, 0.0134], ["N", 0.3334, 0.0028, 0.0141], ["N", 0.1677, 0.167, 0.0137], ["N", 0.3316, 0.4989, 0.0134], ["N", 0.4994, 0.8365, 0.0138], ["N", 0.4971, 0.3342, 0.014], ["N", 0.6673, 0.6661, 0.0139], ["N", 0.827, 0.0042, 0.013], ["N", 0.6674, 0.1708, 0.0143], ["N", 0.8392, 0.5041, 0.0124], ["N", 0.9998, 0.8339, 0.0126], ["N", 0.0031, 0.3344, 0.0131], ["Ga", 0.1667, 0.6673, 0.0543], ["Ga", 0.3335, 0.0005, 0.0544], ["Ga", 0.1669, 0.1667, 0.0542], ["Ga", 0.3324, 0.499, 0.0545], ["Ga", 0.5002, 0.8345, 0.0546], ["Ga", 0.4992, 0.3328, 0.0546], ["Ga", 0.6674, 0.6665, 0.0546], ["Ga", 0.8328, 0.0015, 0.0539], ["Ga", 0.6674, 0.1668, 0.0544], ["Ga", 0.8347, 0.5011, 0.0538], ["Ga", 0.0001, 0.8335, 0.0537], ["Ga", 0.0002, 0.3329, 0.0539], ["N", 0.0, 0.5, 0.0675], ["N", 0.1667, 0.8333, 0.0675], ["N", 0.0, 0.0, 0.0675], ["N", 0.1667, 0.3333, 0.0675], ["N", 0.3333, 0.6667, 0.0675], ["N", 0.3333, 0.1667, 0.0675], ["N", 0.5, 0.5, 0.0675], ["N", 0.6667, 0.8333, 0.0675], ["N", 0.5, 0.0, 0.0675], ["N", 0.6667, 0.3333, 0.0675], ["N", 0.8333, 0.6667, 0.0675], ["N", 0.8333, 0.1667, 0.0675], ["Ga", 0.0, 0.5, 0.1083], ["Ga", 0.1667, 0.8333, 0.1083], ["Ga", 0.0, 0.0, 0.1083], ["Ga", 0.1667, 0.3333, 0.1083], ["Ga", 0.3333, 0.6667, 0.1083], ["Ga", 0.3333, 0.1667, 0.1083], ["Ga", 0.5, 0.5, 0.1083], ["Ga", 0.6667, 0.8333, 0.1083], ["Ga", 0.5, 0.0, 0.1083], ["Ga", 0.6667, 0.3333, 0.1083], ["Ga", 0.8333, 0.6667, 0.1083], ["Ga", 0.8333, 0.1667, 0.1083], ["N", 0.1667, 0.6667, 0.1216], ["N", 0.3333, 1.0, 0.1216], ["N", 0.1667, 0.1667, 0.1216], ["N", 0.3333, 0.5, 0.1216], ["N", 0.5, 0.8333, 0.1216], ["N", 0.5, 0.3333, 0.1216], ["N", 0.6667, 0.6667, 0.1216], ["N", 0.8333, 1.0, 0.1216], ["N", 0.6667, 0.1667, 0.1216], ["N", 0.8333, 0.5, 0.1216], ["N", 0.0, 0.8333, 0.1216], ["N", 1.0, 0.3333, 0.1216], ["Ga", 0.1667, 0.6667, 0.1624], ["Ga", 0.3333, 1.0, 0.1624], ["Ga", 0.1667, 0.1667, 0.1624], ["Ga", 0.3333, 0.5, 0.1624], ["Ga", 0.5, 0.8333, 0.1624], ["Ga", 0.5, 0.3333, 0.1624], ["Ga", 0.6667, 0.6667, 0.1624], ["Ga", 0.8333, 1.0, 0.1624], ["Ga", 0.6667, 0.1667, 0.1624], ["Ga", 0.8333, 0.5, 0.1624], ["Ga", 0.0, 0.8333, 0.1624], ["Ga", 1.0, 0.3333, 0.1624], ["N", 0.0, 0.5, 0.1757], ["N", 0.1667, 0.8333, 0.1757], ["N", 0.0, 0.0, 0.1757], ["N", 0.1667, 0.3333, 0.1757], ["N", 0.3333, 0.6667, 0.1757], ["N", 0.3333, 0.1667, 0.1757], ["N", 0.5, 0.5, 0.1757], ["N", 0.6667, 0.8333, 0.1757], ["N", 0.5, 0.0, 0.1757], ["N", 0.6667, 0.3333, 0.1757], ["N", 0.8333, 0.6667, 0.1757], ["N", 0.8333, 0.1667, 0.1757], ["Ga", 0.0, 0.5, 0.2165], ["Ga", 0.1667, 0.8333, 0.2165], ["Ga", 0.0, 0.0, 0.2165], ["Ga", 0.1667, 0.3333, 0.2165], ["Ga", 0.3333, 0.6667, 0.2165], ["Ga", 0.3333, 0.1667, 0.2165], ["Ga", 0.5, 0.5, 0.2165], ["Ga", 0.6667, 0.8333, 0.2165], ["Ga", 0.5, 0.0, 0.2165], ["Ga", 0.6667, 0.3333, 0.2165], ["Ga", 0.8333, 0.6667, 0.2165], ["Ga", 0.8333, 0.1667, 0.2165], ["N", 0.1667, 0.6667, 0.2299], ["N", 0.3333, 1.0, 0.2299], ["N", 0.1667, 0.1667, 0.2299], ["N", 0.3333, 0.5, 0.2299], ["N", 0.5, 0.8333, 0.2299], ["N", 0.5, 0.3333, 0.2299], ["N", 0.6667, 0.6667, 0.2299], ["N", 0.8333, 1.0, 0.2299], ["N", 0.6667, 0.1667, 0.2299], ["N", 0.8333, 0.5, 0.2299], ["N", 0.0, 0.8333, 0.2299], ["N", 1.0, 0.3333, 0.2299], ["H", 0.3333, 1.0, 0.2511], ["H", 0.1667, 0.1667, 0.2511], ["H", 0.3333, 0.5, 0.2511], ["H", 0.5, 0.8333, 0.2511], ["H", 0.6667, 0.6667, 0.2511], ["H", 0.6667, 0.1667, 0.2511], ["H", 0.8333, 0.5, 0.2511], ["H", 0.0, 0.8333, 0.2511], ["H", 1.0, 0.3333, 0.2511], ["Si", 0.2594, 0.3505, 0.6433], ["O", 0.4939, 0.5117, 0.8733], ["Ga", 0.5281, 0.1481, 0.8911], ["O", 0.2737, 0.1431, 0.812], ["Si", 0.9523, 0.4013, 0.8297], ["O", 0.5023, 0.9466, 0.668], ["O", 0.2308, 0.9766, 0.662], ["O", 0.5663, 0.4469, 0.6587], ["O", 0.648, 0.1248, 0.8134], ["Si", 0.8148, 0.1175, 0.9061], ["N", 0.9942, 0.1482, 0.714], ["O", 0.6796, 0.7837, 0.8738], ["O", 0.0696, 0.0844, 0.7767], ["O", 0.144, 0.8787, 0.7134], ["O", 0.7815, 0.012, 0.6687], ["O", 0.8568, 0.6559, 0.6224], ["O", 0.3835, 0.404, 0.8258], ["N", 0.7601, 0.2502, 0.7086], ["O", 0.3708, 0.3307, 0.7726], ["O", 0.5761, 0.312, 0.7297], ["O", 0.0675, 0.8873, 0.8046], ["Ga", 0.4872, 0.3387, 0.9465], ["Si", 0.5936, 0.213, 0.7072], ["Ga", 0.9775, 0.1151, 0.751], ["O", 0.2337, 0.406, 0.7317], ["Ga", 0.1616, 0.7386, 0.7008], ["O", 0.7335, 0.7991, 0.7571], ["Si", 0.5618, 0.3093, 0.6458], ["O", 0.6353, 0.7817, 0.963], ["O", 0.6796, 0.5979, 0.9121], ["Si", 0.4914, 0.6535, 0.9489], ["Si", 0.8033, 0.9345, 0.861], ["O", 0.2118, 0.813, 0.6204], ["N", 0.3804, 0.9883, 0.9063], ["O", 0.802, 0.0566, 0.7673], ["O", 0.278, 0.6185, 0.7691], ["O", 0.6495, 0.3713, 0.9652], ["O", 0.7594, 0.564, 0.7124], ["O", 0.1358, 0.0589, 0.9123], ["O", 0.1253, 0.3236, 0.6225], ["O", 0.5657, 0.2158, 0.8571], ["O", 0.5478, 0.3041, 0.8078], ["O", 0.2307, 0.2878, 0.8733], ["O", 0.5119, 0.6169, 0.7828], ["O", 0.967, 0.322, 0.6741], ["Si", 0.6741, 0.6619, 0.779], ["Ga", 0.8027, 0.1102, 0.809], ["N", 0.9758, 0.0145, 0.963], ["O", 0.961, 0.3511, 0.8616], ["Ga", 0.1673, 0.2755, 0.6984], ["N", 0.8182, 0.9651, 0.8265], ["O", 0.3406, 0.1707, 0.9605], ["Ga", 0.904, 0.8739, 0.8117], ["O", 0.5533, 0.2196, 0.674], ["Si", 0.1745, 0.6609, 0.634], ["Si", 0.4001, 0.2977, 0.805], ["Si", 0.3455, 0.4281, 0.857], ["O", 0.3791, 0.3977, 0.6198], ["Ga", 0.0818, 0.148, 0.9367], ["Si", 0.1367, 0.0291, 0.6466], ["O", 0.8148, 0.6837, 0.9606], ["Si", 0.5902, 0.6446, 0.8919], ["O", 0.9477, 0.9383, 0.8711], ["Ga", 0.3839, 0.9914, 0.6449], ["O", 0.6867, 0.5355, 0.7647], ["O", 0.3605, 0.6674, 0.962], ["O", 0.8399, 0.268, 0.9633], ["O", 0.0705, 0.5252, 0.9621], ["Ga", 0.7314, 0.3245, 0.9355], ["Ga", 0.6584, 0.0124, 0.6411], ["Si", 0.1743, 0.0308, 0.7889], ["Ga", 0.9708, 0.3302, 0.6368], ["O", 0.0773, 0.5578, 0.8241], ["O", 0.2858, 0.2168, 0.721], ["Ga", 0.8224, 0.8784, 0.9455], ["O", 0.7988, 0.3902, 0.8284], ["O", 0.2638, 0.4214, 0.6728], ["Si", 0.6363, 0.4782, 0.734], ["Ga", 0.2812, 0.0373, 0.7284], ["O", 0.3281, 0.7437, 0.714], ["Ga", 0.7177, 0.582, 0.677], ["O", 0.195, 0.1899, 0.6575], ["O", 0.7091, 0.8742, 0.6261], ["O", 0.7299, 0.7477, 0.6724], ["O", 0.2922, 0.6287, 0.6219], ["O", 0.7688, 0.9771, 0.9235], ["O", 0.1621, 0.6728, 0.6664], ["Ga", 0.9076, 0.4271, 0.6961], ["Si", 0.8038, 0.8861, 0.6549], ["O", 0.5149, 0.0379, 0.9633], ["Si", 0.2626, 0.8371, 0.8895], ["O", 0.4296, 0.1833, 0.6275], ["O", 0.6578, 0.9445, 0.7212], ["Ga", 0.0152, 0.351, 0.9462], ["O", 0.213, 0.8451, 0.9619], ["O", 0.2601, 0.5138, 0.8601], ["N", 0.7064, 0.3648, 0.6247], ["O", 0.2713, 0.0209, 0.7653], ["O", 0.5277, 0.8515, 0.7692], ["O", 0.3135, 0.8082, 0.8609], ["Si", 0.8544, 0.5168, 0.6337], ["Ga", 0.2273, 0.5728, 0.7342], ["Si", 0.0389, 0.9185, 0.8952], ["O", 0.061, 0.5544, 0.7175], ["O", 0.1561, 0.3171, 0.9602], ["O", 0.7162, 0.1892, 0.9098], ["O", 0.7937, 0.0652, 0.874], ["N", 0.0056, 0.514, 0.6229], ["O", 0.9199, 0.8007, 0.9175], ["Ga", 0.0947, 0.3344, 0.8779], ["O", 0.5566, 0.2923, 0.9168], ["Ga", 0.4884, 0.9043, 0.7059], ["O", 0.4009, 0.7219, 0.8168], ["Si", 0.8234, 0.6355, 0.9285], ["Si", 0.3519, 0.3615, 0.7409], ["Ga", 0.2071, 0.6888, 0.9461], ["Si", 0.4246, 0.7006, 0.7854], ["Si", 0.641, 0.2554, 0.8269], ["O", 0.1516, 0.0341, 0.6128], ["O", 0.8202, 0.1694, 0.6222], ["O", 0.2154, 0.7, 0.9098], ["O", 0.7645, 0.6989, 0.8065], ["Ga", 0.3638, 0.0147, 0.9439], ["O", 0.9682, 0.9426, 0.651], ["O", 0.4781, 0.5017, 0.9604], ["O", 0.1193, 0.8443, 0.8834], ["Si", 0.6753, 0.9089, 0.7539], ["O", 0.4923, 0.664, 0.9157], ["O", 0.8593, 0.5134, 0.9259], ["O", 0.9528, 0.2865, 0.808], ["Ga", 0.25, 0.6551, 0.839], ["O", 0.8601, 0.5273, 0.668], ["O", 0.4629, 0.0573, 0.7171], ["N", 0.9948, 0.2429, 0.9137], ["O", 0.5163, 0.9998, 0.6192], ["Ga", 0.8391, 0.1424, 0.6984], ["O", 0.495, 0.4872, 0.7277]]}, "structure_after_r2scan": {"lattice_angstrom": [[9.567, 5.524, 0.0], [-9.567, 5.524, 0.0], [0.0, 0.0, 47.981]], "sites_fractional": [["Ga", 0.0009, 0.5, 0.5823], ["Ga", 0.1658, 0.8298, 0.5839], ["Ga", 0.0188, 0.0044, 0.583], ["Ga", 0.1658, 0.3347, 0.583], ["Ga", 0.3306, 0.6641, 0.5846], ["Ga", 0.3322, 0.1609, 0.5893], ["Ga", 0.483, 0.4839, 0.5866], ["Ga", 0.6733, 0.8319, 0.5864], ["Ga", 0.4996, 0.9984, 0.5832], ["Ga", 0.6678, 0.3307, 0.5856], ["Ga", 0.833, 0.6614, 0.585], ["Ga", 0.8306, 0.1628, 0.5842], ["N", 0.1669, 0.6641, 0.5693], ["N", 0.333, 0.9987, 0.5718], ["N", 0.1758, 0.1761, 0.5701], ["N", 0.3314, 0.5004, 0.5706], ["N", 0.5047, 0.8305, 0.5727], ["N", 0.4991, 0.3282, 0.5726], ["N", 0.6599, 0.6578, 0.5747], ["N", 0.8414, 0.9984, 0.5728], ["N", 0.6668, 0.1646, 0.5708], ["N", 0.8324, 0.4969, 0.5703], ["N", 0.9971, 0.8281, 0.5709], ["N", 0.9963, 0.3298, 0.5709], ["Ga", 0.1669, 0.6665, 0.5298], ["Ga", 0.3331, 0.001, 0.5311], ["Ga", 0.1693, 0.1687, 0.5303], ["Ga", 0.3335, 0.5003, 0.5305], ["Ga", 0.5005, 0.8325, 0.5312], ["Ga", 0.4992, 0.332, 0.5318], ["Ga", 0.665, 0.6647, 0.5319], ["Ga", 0.8347, 0.9998, 0.5311], ["Ga", 0.6668, 0.1673, 0.5305], ["Ga", 0.8328, 0.4994, 0.5304], ["Ga", 0.9996, 0.832, 0.5305], ["Ga", 0.9997, 0.3329, 0.5303], ["N", 0.0, 0.5, 0.5173], ["N", 0.1667, 0.8333, 0.5173], ["N", 0.0, 0.0, 0.5173], ["N", 0.1667, 0.3333, 0.5173], ["N", 0.3333, 0.6667, 0.5173], ["N", 0.3333, 0.1667, 0.5173], ["N", 0.5, 0.5, 0.5173], ["N", 0.6667, 0.8333, 0.5173], ["N", 0.5, 0.0, 0.5173], ["N", 0.6667, 0.3333, 0.5173], ["N", 0.8333, 0.6667, 0.5173], ["N", 0.8333, 0.1667, 0.5173], ["Ga", 0.0, 0.5, 0.4765], ["Ga", 0.1667, 0.8333, 0.4765], ["Ga", 0.0, 0.0, 0.4765], ["Ga", 0.1667, 0.3333, 0.4765], ["Ga", 0.3333, 0.6667, 0.4765], ["Ga", 0.3333, 0.1667, 0.4765], ["Ga", 0.5, 0.5, 0.4765], ["Ga", 0.6667, 0.8333, 0.4765], ["Ga", 0.5, 0.0, 0.4765], ["Ga", 0.6667, 0.3333, 0.4765], ["Ga", 0.8333, 0.6667, 0.4765], ["Ga", 0.8333, 0.1667, 0.4765], ["N", 0.1667, 0.6667, 0.4632], ["N", 0.3333, 1.0, 0.4632], ["N", 0.1667, 0.1667, 0.4632], ["N", 0.3333, 0.5, 0.4632], ["N", 0.5, 0.8333, 0.4632], ["N", 0.5, 0.3333, 0.4632], ["N", 0.6667, 0.6667, 0.4632], ["N", 0.8333, 1.0, 0.4632], ["N", 0.6667, 0.1667, 0.4632], ["N", 0.8333, 0.5, 0.4632], ["N", 0.0, 0.8333, 0.4632], ["N", 1.0, 0.3333, 0.4632], ["Ga", 0.1667, 0.6667, 0.4224], ["Ga", 0.3333, 1.0, 0.4224], ["Ga", 0.1667, 0.1667, 0.4224], ["Ga", 0.3333, 0.5, 0.4224], ["Ga", 0.5, 0.8333, 0.4224], ["Ga", 0.5, 0.3333, 0.4224], ["Ga", 0.6667, 0.6667, 0.4224], ["Ga", 0.8333, 1.0, 0.4224], ["Ga", 0.6667, 0.1667, 0.4224], ["Ga", 0.8333, 0.5, 0.4224], ["Ga", 0.0, 0.8333, 0.4224], ["Ga", 1.0, 0.3333, 0.4224], ["N", 0.0, 0.5, 0.409], ["N", 0.1667, 0.8333, 0.409], ["N", 0.0, 0.0, 0.409], ["N", 0.1667, 0.3333, 0.409], ["N", 0.3333, 0.6667, 0.409], ["N", 0.3333, 0.1667, 0.409], ["N", 0.5, 0.5, 0.409], ["N", 0.6667, 0.8333, 0.409], ["N", 0.5, 0.0, 0.409], ["N", 0.6667, 0.3333, 0.409], ["N", 0.8333, 0.6667, 0.409], ["N", 0.8333, 0.1667, 0.409], ["Ga", 0.0, 0.5, 0.3682], ["Ga", 0.1667, 0.8333, 0.3682], ["Ga", 0.0, 0.0, 0.3682], ["Ga", 0.1667, 0.3333, 0.3682], ["Ga", 0.3333, 0.6667, 0.3682], ["Ga", 0.3333, 0.1667, 0.3682], ["Ga", 0.5, 0.5, 0.3682], ["Ga", 0.6667, 0.8333, 0.3682], ["Ga", 0.5, 0.0, 0.3682], ["Ga", 0.6667, 0.3333, 0.3682], ["Ga", 0.8333, 0.6667, 0.3682], ["Ga", 0.8333, 0.1667, 0.3682], ["N", 0.1667, 0.6667, 0.3549], ["N", 0.3333, 1.0, 0.3549], ["N", 0.1667, 0.1667, 0.3549], ["N", 0.3333, 0.5, 0.3549], ["N", 0.5, 0.8333, 0.3549], ["N", 0.5, 0.3333, 0.3549], ["N", 0.6667, 0.6667, 0.3549], ["N", 0.8333, 1.0, 0.3549], ["N", 0.6667, 0.1667, 0.3549], ["N", 0.8333, 0.5, 0.3549], ["N", 0.0, 0.8333, 0.3549], ["N", 1.0, 0.3333, 0.3549], ["H", 0.3333, 1.0, 0.3337], ["H", 0.1667, 0.1667, 0.3337], ["H", 0.3333, 0.5, 0.3337], ["H", 0.5, 0.8333, 0.3337], ["H", 0.6667, 0.6667, 0.3337], ["H", 0.6667, 0.1667, 0.3337], ["H", 0.8333, 0.5, 0.3337], ["H", 0.0, 0.8333, 0.3337], ["H", 1.0, 0.3333, 0.3337], ["Ga", 0.0043, 0.502, 0.9997], ["Ga", 0.1695, 0.8387, 0.0002], ["Ga", 0.9972, 0.0044, 0.9995], ["Ga", 0.1656, 0.3304, 0.999], ["Ga", 0.3344, 0.6684, 0.002], ["Ga", 0.3314, 0.1665, 0.0002], ["Ga", 0.4988, 0.5011, 0.0016], ["Ga", 0.6624, 0.833, 0.0018], ["Ga", 0.5004, 0.0068, 0.9996], ["Ga", 0.6659, 0.3356, 0.0013], ["Ga", 0.8321, 0.6678, 0.9988], ["Ga", 0.8298, 0.176, 0.9979], ["N", 0.1685, 0.6705, 0.0134], ["N", 0.3324, 0.0033, 0.0141], ["N", 0.1669, 0.1678, 0.0135], ["N", 0.331, 0.4994, 0.0134], ["N", 0.4983, 0.8369, 0.0136], ["N", 0.4966, 0.335, 0.0139], ["N", 0.6662, 0.6666, 0.0138], ["N", 0.8256, 0.0042, 0.013], ["N", 0.6666, 0.1713, 0.0141], ["N", 0.838, 0.5044, 0.0124], ["N", 0.9991, 0.8346, 0.0124], ["N", 0.0021, 0.3349, 0.013], ["Ga", 0.1666, 0.6673, 0.0542], ["Ga", 0.3334, 0.0006, 0.0542], ["Ga", 0.1669, 0.1669, 0.0539], ["Ga", 0.3323, 0.499, 0.0543], ["Ga", 0.5002, 0.8347, 0.0543], ["Ga", 0.4991, 0.3329, 0.0544], ["Ga", 0.6672, 0.6666, 0.0544], ["Ga", 0.8323, 0.0015, 0.0537], ["Ga", 0.6672, 0.1669, 0.0541], ["Ga", 0.8346, 0.5011, 0.0536], ["Ga", 0.0, 0.8336, 0.0534], ["Ga", 0.0, 0.3329, 0.0537], ["N", 0.0, 0.5, 0.0675], ["N", 0.1667, 0.8333, 0.0675], ["N", 0.0, 0.0, 0.0675], ["N", 0.1667, 0.3333, 0.0675], ["N", 0.3333, 0.6667, 0.0675], ["N", 0.3333, 0.1667, 0.0675], ["N", 0.5, 0.5, 0.0675], ["N", 0.6667, 0.8333, 0.0675], ["N", 0.5, 0.0, 0.0675], ["N", 0.6667, 0.3333, 0.0675], ["N", 0.8333, 0.6667, 0.0675], ["N", 0.8333, 0.1667, 0.0675], ["Ga", 0.0, 0.5, 0.1083], ["Ga", 0.1667, 0.8333, 0.1083], ["Ga", 0.0, 0.0, 0.1083], ["Ga", 0.1667, 0.3333, 0.1083], ["Ga", 0.3333, 0.6667, 0.1083], ["Ga", 0.3333, 0.1667, 0.1083], ["Ga", 0.5, 0.5, 0.1083], ["Ga", 0.6667, 0.8333, 0.1083], ["Ga", 0.5, 0.0, 0.1083], ["Ga", 0.6667, 0.3333, 0.1083], ["Ga", 0.8333, 0.6667, 0.1083], ["Ga", 0.8333, 0.1667, 0.1083], ["N", 0.1667, 0.6667, 0.1216], ["N", 0.3333, 1.0, 0.1216], ["N", 0.1667, 0.1667, 0.1216], ["N", 0.3333, 0.5, 0.1216], ["N", 0.5, 0.8333, 0.1216], ["N", 0.5, 0.3333, 0.1216], ["N", 0.6667, 0.6667, 0.1216], ["N", 0.8333, 1.0, 0.1216], ["N", 0.6667, 0.1667, 0.1216], ["N", 0.8333, 0.5, 0.1216], ["N", 0.0, 0.8333, 0.1216], ["N", 1.0, 0.3333, 0.1216], ["Ga", 0.1667, 0.6667, 0.1624], ["Ga", 0.3333, 1.0, 0.1624], ["Ga", 0.1667, 0.1667, 0.1624], ["Ga", 0.3333, 0.5, 0.1624], ["Ga", 0.5, 0.8333, 0.1624], ["Ga", 0.5, 0.3333, 0.1624], ["Ga", 0.6667, 0.6667, 0.1624], ["Ga", 0.8333, 1.0, 0.1624], ["Ga", 0.6667, 0.1667, 0.1624], ["Ga", 0.8333, 0.5, 0.1624], ["Ga", 0.0, 0.8333, 0.1624], ["Ga", 1.0, 0.3333, 0.1624], ["N", 0.0, 0.5, 0.1757], ["N", 0.1667, 0.8333, 0.1757], ["N", 0.0, 0.0, 0.1757], ["N", 0.1667, 0.3333, 0.1757], ["N", 0.3333, 0.6667, 0.1757], ["N", 0.3333, 0.1667, 0.1757], ["N", 0.5, 0.5, 0.1757], ["N", 0.6667, 0.8333, 0.1757], ["N", 0.5, 0.0, 0.1757], ["N", 0.6667, 0.3333, 0.1757], ["N", 0.8333, 0.6667, 0.1757], ["N", 0.8333, 0.1667, 0.1757], ["Ga", 0.0, 0.5, 0.2165], ["Ga", 0.1667, 0.8333, 0.2165], ["Ga", 0.0, 0.0, 0.2165], ["Ga", 0.1667, 0.3333, 0.2165], ["Ga", 0.3333, 0.6667, 0.2165], ["Ga", 0.3333, 0.1667, 0.2165], ["Ga", 0.5, 0.5, 0.2165], ["Ga", 0.6667, 0.8333, 0.2165], ["Ga", 0.5, 0.0, 0.2165], ["Ga", 0.6667, 0.3333, 0.2165], ["Ga", 0.8333, 0.6667, 0.2165], ["Ga", 0.8333, 0.1667, 0.2165], ["N", 0.1667, 0.6667, 0.2299], ["N", 0.3333, 1.0, 0.2299], ["N", 0.1667, 0.1667, 0.2299], ["N", 0.3333, 0.5, 0.2299], ["N", 0.5, 0.8333, 0.2299], ["N", 0.5, 0.3333, 0.2299], ["N", 0.6667, 0.6667, 0.2299], ["N", 0.8333, 1.0, 0.2299], ["N", 0.6667, 0.1667, 0.2299], ["N", 0.8333, 0.5, 0.2299], ["N", 0.0, 0.8333, 0.2299], ["N", 1.0, 0.3333, 0.2299], ["H", 0.3333, 1.0, 0.2511], ["H", 0.1667, 0.1667, 0.2511], ["H", 0.3333, 0.5, 0.2511], ["H", 0.5, 0.8333, 0.2511], ["H", 0.6667, 0.6667, 0.2511], ["H", 0.6667, 0.1667, 0.2511], ["H", 0.8333, 0.5, 0.2511], ["H", 0.0, 0.8333, 0.2511], ["H", 1.0, 0.3333, 0.2511], ["Si", 0.2618, 0.3443, 0.6433], ["O", 0.4856, 0.5076, 0.8737], ["Ga", 0.5239, 0.1459, 0.8905], ["O", 0.2618, 0.1379, 0.8123], ["Si", 0.942, 0.3947, 0.8294], ["O", 0.5057, 0.9366, 0.67], ["O", 0.2316, 0.9686, 0.6615], ["O", 0.5632, 0.4357, 0.661], ["O", 0.6389, 0.1189, 0.812], ["Si", 0.8088, 0.1159, 0.9054], ["N", 0.9801, 0.1372, 0.716], ["O", 0.6731, 0.7804, 0.8739], ["O", 0.0382, 0.0278, 0.7785], ["O", 0.1394, 0.8627, 0.7144], ["O", 0.7824, 0.0015, 0.6694], ["O", 0.8501, 0.6445, 0.623], ["O", 0.3722, 0.3975, 0.8262], ["N", 0.7466, 0.2292, 0.7044], ["O", 0.3509, 0.3236, 0.773], ["O", 0.5722, 0.3, 0.728], ["O", 0.0711, 0.8765, 0.812], ["Ga", 0.484, 0.338, 0.9461], ["Si", 0.5808, 0.1954, 0.7061], ["Ga", 0.9751, 0.0937, 0.7523], ["O", 0.2179, 0.3887, 0.7305], ["Ga", 0.1523, 0.7209, 0.7015], ["O", 0.7223, 0.7813, 0.7557], ["Si", 0.5557, 0.3043, 0.6452], ["O", 0.6314, 0.7808, 0.9628], ["O", 0.6732, 0.5975, 0.9127], ["Si", 0.4878, 0.6526, 0.9487], ["Si", 0.7965, 0.9305, 0.8608], ["O", 0.1757, 0.7907, 0.6201], ["N", 0.3764, 0.9864, 0.9059], ["O", 0.7957, 0.0413, 0.7678], ["O", 0.2748, 0.5969, 0.7704], ["O", 0.6456, 0.3697, 0.9649], ["O", 0.7488, 0.5588, 0.7137], ["O", 0.1317, 0.0573, 0.9129], ["O", 0.1281, 0.32, 0.6222], ["O", 0.5583, 0.2097, 0.8563], ["O", 0.5343, 0.2961, 0.8071], ["O", 0.2217, 0.2842, 0.8738], ["O", 0.5138, 0.6104, 0.7859], ["O", 0.9886, 0.3251, 0.6755], ["Si", 0.6721, 0.6502, 0.7789], ["Ga", 0.7926, 0.1006, 0.8094], ["N", 0.9681, 0.0179, 0.9628], ["O", 0.9506, 0.3476, 0.8617], ["Ga", 0.1251, 0.2886, 0.6963], ["N", 0.8107, 0.9561, 0.8262], ["O", 0.3379, 0.1712, 0.9605], ["Ga", 0.9066, 0.8738, 0.8112], ["O", 0.5305, 0.1949, 0.6724], ["Si", 0.1661, 0.6541, 0.6343], ["Si", 0.3869, 0.2921, 0.8048], ["Si", 0.3368, 0.4239, 0.8574], ["O", 0.3855, 0.401, 0.6204], ["Ga", 0.076, 0.1489, 0.9362], ["Si", 0.1387, 0.0226, 0.646], ["O", 0.8118, 0.6822, 0.9608], ["Si", 0.5835, 0.6417, 0.8919], ["O", 0.9415, 0.9394, 0.8719], ["Ga", 0.4049, 0.0132, 0.6504], ["O", 0.6693, 0.5156, 0.7648], ["O", 0.3571, 0.6666, 0.962], ["O", 0.8366, 0.2684, 0.9632], ["O", 0.0669, 0.5264, 0.9619], ["Ga", 0.7271, 0.325, 0.9347], ["Ga", 0.6587, 0.0038, 0.6422], ["Si", 0.1688, 0.0064, 0.7922], ["Ga", 0.9751, 0.3239, 0.6378], ["O", 0.0683, 0.5508, 0.8239], ["O", 0.2712, 0.1878, 0.7244], ["Ga", 0.8187, 0.8791, 0.9448], ["O", 0.7884, 0.3832, 0.8272], ["O", 0.2633, 0.4165, 0.6723], ["Si", 0.6213, 0.4631, 0.7337], ["Ga", 0.2693, 0.0196, 0.7312], ["O", 0.3192, 0.7256, 0.7152], ["Ga", 0.7172, 0.5744, 0.6779], ["O", 0.1964, 0.1834, 0.6558], ["O", 0.7105, 0.8689, 0.626], ["O", 0.7307, 0.7388, 0.6717], ["O", 0.2888, 0.6301, 0.6219], ["O", 0.7626, 0.9765, 0.9232], ["O", 0.1591, 0.6619, 0.667], ["Ga", 0.901, 0.4074, 0.6964], ["Si", 0.8056, 0.8785, 0.6547], ["O", 0.5106, 0.0406, 0.9631], ["Si", 0.256, 0.8359, 0.8891], ["O", 0.4257, 0.1827, 0.6265], ["O", 0.6504, 0.9331, 0.7222], ["Ga", 0.0103, 0.3518, 0.9457], ["O", 0.2112, 0.8448, 0.962], ["O", 0.2515, 0.5103, 0.8606], ["N", 0.7007, 0.3577, 0.6248], ["O", 0.2619, 0.9938, 0.7682], ["O", 0.5193, 0.836, 0.7693], ["O", 0.3038, 0.8055, 0.8602], ["Si", 0.85, 0.5066, 0.6344], ["Ga", 0.2181, 0.5579, 0.7358], ["Si", 0.0341, 0.919, 0.8952], ["O", 0.0516, 0.5362, 0.7183], ["O", 0.151, 0.3178, 0.96], ["O", 0.7108, 0.1881, 0.9094], ["O", 0.7851, 0.0611, 0.8736], ["N", 0.9994, 0.5012, 0.6236], ["O", 0.9152, 0.8009, 0.9177], ["Ga", 0.0872, 0.3344, 0.8776], ["O", 0.5517, 0.2912, 0.9162], ["Ga", 0.4758, 0.8871, 0.7072], ["O", 0.3945, 0.7147, 0.8176], ["Si", 0.8187, 0.6354, 0.9284], ["Si", 0.3325, 0.3376, 0.7401], ["Ga", 0.2044, 0.6891, 0.9457], ["Si", 0.4204, 0.687, 0.7867], ["Si", 0.6304, 0.2487, 0.8257], ["O", 0.1501, 0.0271, 0.612], ["O", 0.8209, 0.1647, 0.6235], ["O", 0.2089, 0.6986, 0.9095], ["O", 0.7776, 0.6962, 0.804], ["Ga", 0.3594, 0.0142, 0.9433], ["O", 0.9699, 0.9358, 0.6507], ["O", 0.4753, 0.5014, 0.9604], ["O", 0.1133, 0.8437, 0.8835], ["Si", 0.6687, 0.8938, 0.755], ["O", 0.4859, 0.6622, 0.9157], ["O", 0.8547, 0.5132, 0.9253], ["O", 0.9434, 0.2772, 0.8085], ["Ga", 0.2404, 0.6505, 0.8389], ["O", 0.854, 0.5122, 0.6689], ["O", 0.4534, 0.0417, 0.7174], ["N", 0.9881, 0.2418, 0.9134], ["O", 0.5156, 0.9994, 0.6214], ["Ga", 0.806, 0.0984, 0.7037], ["O", 0.4769, 0.4649, 0.7273]]}, "definitions": "The barrier for holes is the channel's valence edge less the insulator's, and that for electrons is the insulator's conduction edge less the channel's. By our own rule, the glass's valence edge passes over one filled level for every 20 anions, which in oxides usually puts it 0.2 to 0.7 eV under the highest, and with nitrogen can put it further. Its conduction edge passes over up to as many empty levels that are spread over fewer than ten atoms.", "run_times": ["r²SCAN and HSE06 on the channel's crystal (4 atoms): 11 s on 16 vCPUs (Intel Xeon).", "melt, quench and vibrations of the glass with PET-MAD, 6 runs (123 atoms): 1,172 to 3,433 s each on 4 vCPUs (AMD EPYC, Intel Xeon).", "r²SCAN relaxation of the glass in the DFT code, 6 runs (123 atoms): 211 to 495 s each on 16 vCPUs (AMD EPYC, Intel Xeon).", "levels of the glass in the DFT code, once with HSE06 and twice with dielectric-dependent PBE0, 6 runs (123 atoms): 395 to 811 s each on 16 vCPUs (AMD EPYC, Intel Xeon).", "melt and quench of the insulator on the channel with PET-MAD, 10 runs (305 atoms): 1,363 to 1,988 s each on 16 vCPUs (AMD EPYC).", "r²SCAN relaxation of the stack in the DFT code, 10 runs (395 atoms): 344 to 1,067 s each on 16 vCPUs (Intel Xeon)."]}